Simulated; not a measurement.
{"title": "First ligand exchange, on amorphous SiO₂ with 4.1 OH per nm²: SiH₃(NiPr₂) binds at O–H and loses H as H₂", "sort": "first ligand exchange", "process": "Steps of this sort occur in a precursor's half-cycle of atomic layer deposition. These molecules and this surface are one of many combinations that were calculated for comparison, and need not be a working process.", "equation": "O–H* + SiH₃(NiPr₂) → O–SiH₂(NiPr₂)* + H₂", "notation": "A star marks what is bound to the surface. NiPr₂ is diisopropylamido.", "surface": "amorphous SiO₂ with 4.1 OH per nm²", "molecules": ["SiH₃(NiPr₂), (diisopropylamino)silane (DIPAS)", "H₂, hydrogen"], "series": [{"series": "on several surfaces: SiH₃(NiPr₂) binds at X–H and loses H as H₂", "what_changes": "the surface", "here": "amorphous SiO₂ with 4.1 OH per nm²"}, {"series": "on amorphous SiO₂ with 4.1 OH per nm²: a precursor of Si binds at O–H and loses H as H₂", "what_changes": "the rest of the precursor", "here": "SiH₃(NiPr₂)"}, {"series": "on amorphous SiO₂ with 4.1 OH per nm²: SiH₃(NiPr₂) binds at O–H and loses L as HL", "what_changes": "which ligand L reacts", "here": "H"}], "method": {"slab": "The slab was cut from a glass that the learned potential PET-MAD-S 1.6 quenched from the melt, and that r²SCAN+rVV10 relaxed to zero stress. Its lower part is held, and the cut bonds there are capped with H or OH. That potential chose which silanols to condense, and annealed the top, and r²SCAN+rVV10 then chose among several forms. This is one patch of 1.5 nm² of one glass, whose sites differ from each other and from other patches'. It has strained small rings, and hollows about 5 Å deep. For this record DFT relaxed all but the 34 held atoms of the slab's 101 (Si₂₉H₁₂O₆₀), in a periodic cell of 12.05 by 12.04 Å at 91° (1.45 nm²) that is 27.5 Å high. Any DFT that went into making the slab beforehand, as for its lattice constants, was done in our DFT code, another plane-wave PAW code.", "dft": "Plane-wave PAW DFT in VASP 6.6.1, with a cutoff of 500 eV, the Γ point alone, Gaussian smearing of 0.01 eV and a dipole correction. Each gas is one molecule in a box, at the same cutoff. The PAW datasets are VASP's C_GW_new, H_GW, N_GW_new, O_GW_new and Si, whose projectors are applied in real space on slabs. Structures were converged on r²SCAN+rVV10's own forces, to 0.03 eV/Å unless a doubt says otherwise, by our optimiser, in which a learned potential only chooses the next point. Each energy is then a single point from a fresh start, with its total moment held at a whole number. Where a closed shell on a slab had orbitals that polarise easily, or a narrow gap, a start with opposed moments was tried too, and a triplet if that won, if the gap was narrow or, in r²SCAN+rVV10, if one atom had filled and empty levels close together. A molecule with a small gap was tried at other total moments. Other methods began from r²SCAN+rVV10's moments, and on a slab kept an open shell's total. The lowest state is given, and that search can miss a lower one. The values in HSE06-D3(BJ), rev-vdW-DF2 and RPBE are such single points on r²SCAN+rVV10's structures, and not those methods' own minima or saddles. RPBE has no dispersion term, so can put a state that dispersion binds, as it does a large adsorbed molecule, far too high. Short launches in RPBE start each run, seed its spins, and print the charges of r²SCAN+rVV10's orbitals, which they then hold still. Their energies and forces, of which VASP can warn, aren't used.", "search": "Paths were searched with the potential PET-MAD (PET-MAD-S 1.6, learned from r²SCAN without spin), with D3(BJ) added. From 14 choices of reacting atoms it relaxed 284 poses with the bonds half made, tried to climb from 34 of them to saddles, and drove the bonds from 20 other starts, and found 53 paths, repeats included. The choices were of these sorts: at an OH bonded to one Si, with that group's own hydrogen; at an OH bonded to one Si, whose proton is passed on by an OH bonded to one Si. A second learned potential made 192 further searches for saddles and relaxed 200 poses of the adsorbed gas. 8 of the lowest paths were then tried in DFT. The record gives one that runs downhill from the gas if there is one, and otherwise the lowest, preferring those without side reactions. Each saddle has a negative curvature in DFT, and was followed down on both sides. A lower path, or another reaction altogether, may exist. Any barrier between the gas and the path's start wasn't searched for in DFT.", "clusters": "A value “on a cluster” is the slab's in HSE06-D3(BJ), plus the named method's less HSE06-D3(BJ)'s on C6H21NOSi2, which is cut from each structure around the reacting atoms, with H on its 3 cut bonds. A gas is its own cluster. Those runs are PySCF's, all-electron and scalar-relativistic (X2C), with density fitting and no counterpoise correction. The functionals are in x2c-TZVPPall with added diffuse functions, and the VV10 and rVV10 terms are evaluated on densities that were converged without them. CCSD(T) is on restricted Hartree–Fock orbitals in x2c-TZVPPall, with a frozen core, and without the empty natural orbitals that MP2 and HSE06 hardly fill. MP2 adds those orbitals and the step to x2c-QZVPPall with diffuse functions, without extrapolating. Whatever the cluster leaves out, such as most of a molecule's binding by dispersion, stays the hybrid's. As a test of the cut, the change from r²SCAN+rVV10 to HSE06-D3(BJ) in the barrier differs by 0.08 eV between cluster and slab, or 5% of that value. In six other cases, ωB97M-V's values on a cluster lay a mean 0.07 eV (6%) from its values on the whole slab in our DFT code, mostly binding more, and 0.19 eV (25%) for one adsorption.", "zero_point_terms": "They are harmonic, from the vibrations of 8 atoms at and around the reacting bonds, with all the others held. Each is for r²SCAN+rVV10's own states, and needn't suit a method whose value is between others. None is given for a value whose free molecule isn't wholly among those atoms. DFT's are from central differences of 0.03 Å, which soften the turning of an X–H, so that a free H₂'s or HF's reads up to about 200i cm⁻¹. "}, "known_errors": ["This sort of step missed our check against measurements. Against 4 measured apparent activation energies, of silanes with silica's OH and of water with Al–CH₃, with zero-point terms added, r²SCAN+rVV10 was off by 0.27 eV on average (31% of their mean size), and too low in 2. On the same structures the error was 0.26 eV (30%) in HSE06-D3(BJ), 0.28 eV (33%) in rev-vdW-DF2, 0.48 eV (56%) in RPBE. Of 5 differences over 0.3 eV between those cases, r²SCAN+rVV10 had the right sign in 3, and was off by 0.45 eV (55%) on average. One reference was measured in supercritical CO₂, and one is our slope through two measured rates. No barrier of a metal precursor, or on a nitride, was checked. As a rough test of energies, one molecule's ligand exchanges in r²SCAN+rVV10 released this share of a whole cycle's measured heat, which includes the film's condensation: 72% for Al₂O₃. These checks, and any counts of repeated searches, are from calculations in our DFT code, another code. On our DFT code's structures for 81 cases, VASP's barriers and energies differed from that code's by a mean 0.016 eV in r²SCAN+rVV10 (1.4% of their mean size), by 0.009 eV or less in HSE06-D3(BJ) and RPBE (under 1%), and by 0.031 eV in rev-vdW-DF2 (3%). In the 38 quickest of 64 cases that were repeated whole, r²SCAN+rVV10's values differed by a median 0.013 eV (1%). But three of those searches ended with another path or site, and had values up to fourfold, or 1.5 eV, apart.", "In 97 random steps of this kind, searched with one potential, a second search with twice the tries found a path more than 0.1 eV lower, or one with no barrier, in 16, where barriers averaged 0.9 eV. Three slower ones hadn't ended, and neither search can find a mechanism that wasn't among its routes.", "In our DFT code, a finer k-mesh moved barriers and reaction energies by under 0.01 eV on average (under 1%), and by 0.17 eV at most.", "Energies are electronic ones, extrapolated to no smearing, with no zero-point, thermal or entropy terms and no spin–orbit coupling. They hold for this slab and coverage, and the slab's size wasn't varied for this case."], "doubts": ["Some of these results are doubtful; see the notes after them."], "reacting_bonds": {"site_and_mechanism": "at an OH bonded to one Si, with that group's own hydrogen", "bonds_to_form": ["H101–H103", "Si102–O100"], "bonds_to_break": ["O100–H101", "Si102–H103"]}, "outcome": "One saddle was found on the path.", "values": [{"quantity": "barrier", "definition": "The energy of the saddle less that of the adsorbed complex. The path itself starts 0.39 eV above the latter, and no barrier between those two was calculated.", "eV": {"r²SCAN+rVV10": 1.65, "CCSD(T) on a cluster": 1.81, "HSE06-D3(BJ)": 1.65, "rev-vdW-DF2": 1.53, "RPBE": 1.42, "ωB97M-V on a cluster": 1.74}, "agreement": "The slab's 3 methods with dispersion span 0.12 eV, or 7% of r²SCAN+rVV10's value.", "zero_point_term_to_add_eV": {"r²SCAN+rVV10": -0.09}}, {"quantity": "saddle's energy from the gas", "definition": "The energy of the saddle less that of the reactants apart. It's negative where the saddle lies below the gas's level.", "eV": {"r²SCAN+rVV10": 0.5, "CCSD(T) on a cluster": 0.62, "HSE06-D3(BJ)": 0.49, "rev-vdW-DF2": 0.4, "RPBE": 1.71, "ωB97M-V on a cluster": 0.56}, "agreement": "The slab's 3 methods with dispersion agree on the sign, and span 0.10 eV, or 20% of r²SCAN+rVV10's value. RPBE, without dispersion, has the same sign as r²SCAN+rVV10."}, {"quantity": "reverse barrier", "definition": "The energy of the saddle less that of the path's end.", "eV": {"r²SCAN+rVV10": 1.94, "CCSD(T) on a cluster": 2.18, "HSE06-D3(BJ)": 1.93, "rev-vdW-DF2": 1.77, "RPBE": 2.03, "ωB97M-V on a cluster": 2.09}, "agreement": "The slab's 3 methods with dispersion span 0.17 eV, or 9% of r²SCAN+rVV10's value.", "zero_point_term_to_add_eV": {"r²SCAN+rVV10": 0.02}}, {"quantity": "largest rise", "definition": "Each method's own largest rise from one state to a later one, between the reactants and the products, among the states that it calculated. In r²SCAN+rVV10 it's from the adsorbed complex to the saddle.", "eV": {"r²SCAN+rVV10": 1.65, "CCSD(T) on a cluster": 1.81, "HSE06-D3(BJ)": 1.65, "rev-vdW-DF2": 1.53, "RPBE": 1.71, "ωB97M-V on a cluster": 1.74}, "agreement": "The slab's 3 methods with dispersion span 0.12 eV, or 7% of r²SCAN+rVV10's value.", "zero_point_term_to_add_eV": {"r²SCAN+rVV10": -0.09}}, {"quantity": "adsorption energy", "definition": "The energy of the adsorbed complex less that of the reactants apart. It's negative where the gas binds, before it reacts. Only places near the reacting sites were searched.", "eV": {"r²SCAN+rVV10": -1.15, "CCSD(T) on a cluster": -1.18, "HSE06-D3(BJ)": -1.17, "rev-vdW-DF2": -1.14, "RPBE": 0.29, "ωB97M-V on a cluster": -1.18}, "agreement": "The slab's 3 methods with dispersion agree on the sign, and span 0.03 eV, or 3% of r²SCAN+rVV10's value. RPBE, without dispersion, has the opposite sign to r²SCAN+rVV10."}, {"quantity": "reaction energy", "definition": "The energy of the products apart less that of the reactants apart. It's negative where the step releases energy. The surface after was relaxed from this path's end, and may not be in its lowest form.", "eV": {"r²SCAN+rVV10": -1.64, "CCSD(T) on a cluster": -1.78, "HSE06-D3(BJ)": -1.67, "rev-vdW-DF2": -1.61, "RPBE": -0.65, "ωB97M-V on a cluster": -1.74}, "agreement": "The slab's 3 methods with dispersion agree on the sign, and span 0.06 eV, or 4% of r²SCAN+rVV10's value. RPBE, without dispersion, has the same sign as r²SCAN+rVV10."}, {"quantity": "reaction energy to the lowest product found", "definition": "The same equation's energy, to the lowest product of a separate search over sites and conformers, which a learned potential proposed and DFT relaxed. No path to that product was calculated. This case's series take this value. Its route or site, before it relaxed: at an OH bonded to one Si, whose proton is passed on by an OH bonded to one Si. In it O96 is bonded to H99 and Si72; O98 is bonded to Si74 and Si102; H99 is bonded to O96; Si102 is bonded to H104, H105, N109 and O98. It's the lower of the two in r²SCAN+rVV10, but in RPBE the product of the plain reaction energy lies lower.", "eV": {"r²SCAN+rVV10": -1.76, "HSE06-D3(BJ)": -1.75, "rev-vdW-DF2": -1.73, "RPBE": -0.47}, "agreement": "The slab's 3 methods with dispersion agree on the sign, and span 0.03 eV, or 2% of r²SCAN+rVV10's value. RPBE, without dispersion, has the same sign as r²SCAN+rVV10."}, {"quantity": "reaction energy before anything leaves", "definition": "The energy of the path's end less that of the reactants apart.", "eV": {"r²SCAN+rVV10": -1.44, "CCSD(T) on a cluster": -1.55, "HSE06-D3(BJ)": -1.45, "rev-vdW-DF2": -1.37, "RPBE": -0.32, "ωB97M-V on a cluster": -1.53}, "agreement": "The slab's 3 methods with dispersion agree on the sign, and span 0.08 eV, or 6% of r²SCAN+rVV10's value. RPBE, without dispersion, has the same sign as r²SCAN+rVV10."}, {"quantity": "desorption energy of what leaves", "definition": "The energy of the products apart less that of the path's end. It includes the surface's relaxation afterwards, and no barrier to it was searched for.", "eV": {"r²SCAN+rVV10": -0.2, "CCSD(T) on a cluster": -0.22, "HSE06-D3(BJ)": -0.22, "rev-vdW-DF2": -0.24, "RPBE": -0.33, "ωB97M-V on a cluster": -0.21}, "agreement": "The slab's 3 methods with dispersion agree on the sign, and span 0.04 eV, or 20% of r²SCAN+rVV10's value. RPBE, without dispersion, has the same sign as r²SCAN+rVV10.", "zero_point_term_to_add_eV": {"r²SCAN+rVV10": -0.1}}], "rate_constants": {"about": "log₁₀ of rates in s⁻¹ over one saddle at one site, by harmonic transition-state theory. Each takes its method's energies, and r²SCAN+rVV10's quantum vibrations of the atoms that the zero-point terms cover, with those under 50 cm⁻¹ raised to that. The spread is that of the methods with dispersion. It isn't the whole error, since tunnelling, other paths, anharmonic motion and the other atoms' entropy are left out. None is given where a barrier is too low for the theory, or from a molecule that the method binds by under 3kT. They haven't been checked against measurements, and aren't rates of growth or etching.", "tables": [{"of": "From the adsorbed complex over the saddle. The molecule can desorb instead, so this doesn't rank gases by how readily they react.", "rates": [{"celsius": 100, "log10_per_second": {"r²SCAN+rVV10": -8.6, "CCSD(T) on a cluster": -10.7, "HSE06-D3(BJ)": -8.7, "rev-vdW-DF2": -7.1, "RPBE": null, "ωB97M-V on a cluster": -9.8}, "spread_in_decades": 3.6}, {"celsius": 200, "log10_per_second": {"r²SCAN+rVV10": -4.1, "CCSD(T) on a cluster": -5.8, "HSE06-D3(BJ)": -4.2, "rev-vdW-DF2": -2.9, "RPBE": null, "ωB97M-V on a cluster": -5.1}, "spread_in_decades": 2.9}, {"celsius": 300, "log10_per_second": {"r²SCAN+rVV10": -1.2, "CCSD(T) on a cluster": -2.6, "HSE06-D3(BJ)": -1.3, "rev-vdW-DF2": -0.2, "RPBE": null, "ωB97M-V on a cluster": -2.0}, "spread_in_decades": 2.4}, {"celsius": 400, "log10_per_second": {"r²SCAN+rVV10": 0.8, "CCSD(T) on a cluster": -0.4, "HSE06-D3(BJ)": 0.8, "rev-vdW-DF2": 1.7, "RPBE": null, "ωB97M-V on a cluster": 0.1}, "spread_in_decades": 2.1}]}]}, "notes": ["HSE06-D3(BJ)'s exact exchange is on VASP's coarser grid (PRECFOCK = Fast). "], "states": {"about": "All of these are r²SCAN+rVV10's, unless a key names another method. An atom's number is its place in the cell, and a bonded neighbour is any atom within about 1.3 times the sum of the covalent radii, which at a saddle can be a mere contact. Energies count from the surface before the step, with any arriving gas far away. An imaginary wavenumber is from DFT's curvature along a direction that the optimiser's model gave, so its size is roughly a lower limit. Stiff vibrations are the harmonic ones above 1300 cm⁻¹, of the atoms around the reacting bonds alone. A slab's gap and edges are those of the whole thin slab at its k-points, surface states and underside included, so they aren't the material's own. Where a molecule has no bound empty level, its LUMO is a state of its box. The dipole is the whole cell's, and is positive where its positive end is on top. Bader's charges are from VASP's smooth valence density, in basins that critic2 found, and in tests lay up to 0.23 e from those of our DFT code (about 6% of Si's, and 10% of H's). ", "in_order": [{"state": "the surface before the step", "is": "a minimum", "lengths_Å": {"O100–H101": 0.96}, "stiff_vibrations_per_cm": [3838], "bonded_neighbours_Å": {"O100": "H101 0.96, Si79 1.63", "H101": "O100 0.96"}, "bader_charges_e": {"O100": -1.49, "H101": 0.7}, "gap_eV": {"r²SCAN+rVV10": 6.2, "HSE06-D3(BJ)": 7.32}, "band_edges_from_the_vacuum_eV": {"r²SCAN+rVV10": {"highest_filled": -8.14, "lowest_empty": -1.94}, "HSE06-D3(BJ)": {"highest_filled": -9.09, "lowest_empty": -1.78}}, "dipole_e_Å": -0.5}, {"state": "the arriving gas", "is": "a molecule of SiC₆H₁₇N", "lengths_Å": {"Si102–H103": 1.49}, "stiff_vibrations_per_cm": [2143, 2209, 2221], "bonded_neighbours_Å": {"Si102": "H104 1.48, H105 1.48, H103 1.49, N109 1.72", "H103": "Si102 1.49"}, "bader_charges_e": {"Si102": 2.74, "H103": -0.67}, "homo_lumo_gap_eV": {"r²SCAN+rVV10": 4.94, "HSE06-D3(BJ)": 5.33}}, {"state": "the adsorbed complex", "is": "a minimum off the path, the lowest that was found with the gas whole, which may lie at another site", "energy_eV": -1.15, "lengths_Å": {"Si102–H103": 1.48, "N109–H99": 1.6, "Si102–H99": 2.57}, "stiff_vibrations_per_cm": [2206, 2244, 2251, 3591], "bonded_neighbours_Å": {"H99": "O98 1.05", "Si102": "H104 1.48, H103 1.48, H105 1.48, N109 1.77", "H103": "Si102 1.48", "N109": "C110 1.50, C107 1.51, Si102 1.77"}, "bader_charges_e": {"H99": 0.65, "Si102": 2.71, "H103": -0.64, "N109": -1.48, "sum over the atoms from the gas": 0.13}, "gap_eV": {"r²SCAN+rVV10": 4.56, "HSE06-D3(BJ)": 5.44}, "dipole_e_Å": -0.43}, {"state": "the path's start", "is": "a minimum", "energy_eV": -0.75, "lengths_Å": {"H101–H103": 1.52, "Si102–O100": 3.27, "O100–H101": 0.98, "Si102–H103": 1.52}}, {"state": "the saddle", "is": "a saddle", "energy_eV": 0.5, "lengths_Å": {"H101–H103": 0.84, "Si102–O100": 2.32, "O100–H101": 1.55, "Si102–H103": 1.79}, "angles_deg": {"O100–H101–H103": 157, "Si102–H103–H101": 81, "H101–O100–Si102": 53, "H103–Si102–O100": 69}, "imaginary_wavenumber_per_cm": 561, "stiff_vibrations_per_cm": [1424, 2299, 2344, 2969], "bonded_neighbours_Å": {"O100": "Si79 1.60", "H101": "H103 0.84, Si102 1.86", "Si102": "H105 1.46, H104 1.46, H103 1.79, H101 1.86, N109 1.69", "H103": "H101 0.84, Si102 1.79"}, "bader_charges_e": {"O100": -1.51, "H101": 0.25, "Si102": 2.74, "H103": -0.31}, "gap_eV": {"r²SCAN+rVV10": 4.28, "HSE06-D3(BJ)": 5.13}, "dipole_e_Å": -0.24}, {"state": "the path's end", "is": "a minimum", "energy_eV": -1.44, "lengths_Å": {"H101–H103": 0.74, "Si102–O100": 1.67, "O100–H101": 3.06, "Si102–H103": 2.97}, "stiff_vibrations_per_cm": [2189, 2251, 4358], "bonded_neighbours_Å": {"O100": "Si79 1.61, Si102 1.67", "H101": "H103 0.74", "Si102": "H104 1.48, H105 1.49, O100 1.67, N109 1.70", "H103": "H101 0.74"}, "bader_charges_e": {"O100": -1.65, "H101": 0.01, "Si102": 2.9, "H103": -0.01}, "gap_eV": {"r²SCAN+rVV10": 4.13, "HSE06-D3(BJ)": 5.0}, "dipole_e_Å": -0.33}, {"state": "the surface after the step", "is": "a minimum", "lengths_Å": {"Si102–O100": 1.67}, "stiff_vibrations_per_cm": [2167, 2265], "bonded_neighbours_Å": {"O100": "Si79 1.62, Si102 1.67", "Si102": "H104 1.47, H105 1.49, O100 1.67, N109 1.69"}, "bader_charges_e": {"O100": -1.64, "Si102": 2.9}, "gap_eV": {"r²SCAN+rVV10": 4.05, "HSE06-D3(BJ)": 4.94}, "band_edges_from_the_vacuum_eV": {"r²SCAN+rVV10": {"highest_filled": -5.85, "lowest_empty": -1.8}, "HSE06-D3(BJ)": {"highest_filled": -6.51, "lowest_empty": -1.58}}, "dipole_e_Å": -0.41}, {"state": "the leaving gas", "is": "a molecule of H₂", "lengths_Å": {"H101–H103": 0.74}, "stiff_vibrations_per_cm": [4379], "bonded_neighbours_Å": {"H101": "H103 0.74", "H103": "H101 0.74"}, "bader_charges_e": {"H101": -0.03, "H103": 0.03}, "homo_lumo_gap_eV": {"r²SCAN+rVV10": 10.87, "HSE06-D3(BJ)": 11.46}}]}, "structures": {"about": "Positions in Å of the reacting groups and the atoms that hold them, with the vacuum along +z. The slab is periodic in its plane, so two bonded atoms may be printed a cell apart. The minima and saddles are r²SCAN+rVV10's.", "the path's start": "Si79 11.14 6.66 14.81; O100 11.02 5.39 15.82; H101 11.75 4.74 15.82; Si102 13.85 4.33 17.06; H103 13.10 4.06 15.77; H104 14.15 5.77 17.04; H105 12.88 4.00 18.13; C106 16.13 1.36 18.36; C107 15.05 1.94 17.45; C108 14.93 1.14 16.15; N109 15.25 3.38 17.20; C110 16.53 3.80 16.59; C111 16.36 4.28 15.14; C112 17.21 4.85 17.45; H113 17.11 1.35 17.88; H114 16.20 1.93 19.29; H115 15.88 0.32 18.61; H116 14.09 1.86 17.98; H117 15.85 1.20 15.57; H118 14.10 1.52 15.53; H119 14.74 0.09 16.36; H120 17.17 2.91 16.57; H121 15.78 5.21 15.09; H122 15.86 3.53 14.53; H123 17.34 4.49 14.70; H124 17.39 4.46 18.45; H125 18.16 5.17 17.01; H126 16.58 5.75 17.54", "the saddle": "Si79 11.21 6.55 14.83; O100 11.24 5.23 15.73; H101 12.05 4.02 15.19; Si102 13.15 4.31 16.66; H103 12.67 3.44 15.17; H104 13.63 5.66 16.39; H105 12.13 3.89 17.63; C106 15.16 1.57 18.51; C107 14.32 1.93 17.30; C108 14.56 0.97 16.13; N109 14.51 3.34 16.89; C110 15.89 3.71 16.48; C111 15.98 4.10 15.01; C112 16.47 4.80 17.38; H113 16.23 1.59 18.28; H114 14.97 2.26 19.34; H115 14.93 0.56 18.85; H116 13.26 1.84 17.59; H117 15.60 1.02 15.79; H118 13.90 1.21 15.30; H119 14.36 -0.06 16.44; H120 16.51 2.81 16.61; H121 15.44 5.03 14.81; H122 15.57 3.31 14.36; H123 17.02 4.27 14.72; H124 16.42 4.50 18.43; H125 17.51 4.99 17.11; H126 15.92 5.73 17.26", "the path's end": "Si79 11.29 6.55 14.90; O100 11.34 5.29 15.90; H101 12.47 2.79 14.54; Si102 11.98 4.53 17.24; H103 12.93 3.36 14.69; H104 11.56 5.39 18.36; H105 11.23 3.24 17.28; C106 14.23 2.09 18.56; C107 14.02 2.70 17.17; C108 15.23 2.44 16.27; N109 13.63 4.13 17.26; C110 14.72 5.07 17.62; C111 15.36 5.71 16.39; C112 14.27 6.15 18.59; H113 15.06 2.57 19.08; H114 13.33 2.20 19.17; H115 14.47 1.03 18.48; H116 13.18 2.18 16.71; H117 16.15 2.89 16.67; H118 15.08 2.82 15.26; H119 15.40 1.37 16.20; H120 15.48 4.47 18.14; H121 14.64 6.38 15.91; H122 15.67 4.97 15.66; H123 16.23 6.30 16.68; H124 13.83 5.73 19.50; H125 15.12 6.77 18.87; H126 13.53 6.82 18.13"}, "notes_on_the_results": {"doubts": ["The products apart lie below the path's end, so the surface or the molecule has rearranged, and the desorption energy is no plain binding energy."]}, "run_times": ["search for the step's paths with the learned potential PET-MAD and D3(BJ) (126 atoms): 5,951 s on 16 vCPUs (AMD EPYC).", "first guesses at the step's saddles with the learned potential PET-MAD and D3(BJ) (126 atoms): 386 s on 16 vCPUs (Intel Xeon).", "searches for saddles and their ends with a learned potential, and not DFT, 3 runs (126 atoms): 61 to 149 s each on one shared H100.", "relaxations with a learned potential, and not DFT, 2 runs (124 to 126 atoms): 34 to 67 s each on one shared H100.", "checks of the proposed structures with the learned potential PET-MAD and D3(BJ), 2 runs (126 atoms): 67 to 360 s each on 8 vCPUs (AMD EPYC, Intel Xeon).", "search for the lowest product with the learned potential PET-MAD and D3(BJ) (126 atoms): 864 s on 16 vCPUs (AMD EPYC).", "single points of a molecule or a capped cluster in HSE06-D3(BJ), ωB97M-V, r²SCAN+rVV10, in a triple-zeta basis, in PySCF, 7 runs (2 to 31 atoms): 6 to 341 s each on 8 vCPUs (AMD EPYC).", "CCSD(T) of a molecule or a capped cluster in a triple-zeta basis, with MP2 in a quadruple-zeta one, in PySCF, 2 runs (2 to 6 atoms): 5 to 15 s each on 8 vCPUs (AMD EPYC).", "CCSD(T) of a molecule or a capped cluster in a triple-zeta basis, with MP2 in a quadruple-zeta one, in PySCF, 5 runs (25 to 31 atoms): 597 to 3,111 s each on 16 vCPUs (AMD EPYC)."]}